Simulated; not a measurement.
{"formula": "NbVCrFe", "space_group": "F-43m", "property": "magnetic ordering temperature, exchange couplings and magnons", "method": {"name": "r²SCAN linear response, with a classical Monte Carlo", "program": "The DFT code and UppASD 6.0.2"}, "notes": ["The spins are turned slightly, with all the electrons free to relax, and the energy is mapped on E = −Σ J e·e over pairs of unit vectors, so a positive J favours parallel spins.", "The Curie–Weiss temperature is much rougher than an ordering temperature, and can have the wrong sign where couplings compete.", "A coupling's neighbours are the number of such pairs that an atom of its first site has, on average.", "The remaining notes are on the crystal's structure and ground state.", "r²SCAN puts the magnetic metals Cr, Fe and Co too low in energy beside many of their compounds, so one that has been made can seem unstable, most of all where that element is among its competing phases.", "r²SCAN can give a metal moments that are too large, or that the real one lacks, and can choose the wrong order."], "caution": "Some of these results are doubtful; see the notes after them.", "values": {"curie_temperature_K": 1270, "mean_field_temperature_K": 1840, "curie_weiss_temperature_K": -1960, "model_keeps_the_order": true, "magnon_bandwidth_meV": 821, "spin_wave_stiffness_meV_Å2": 3040, "exchange_stiffness_pJ_per_m": 24, "mean_spins_with_what_they_induce_μB": {"V": 1.53, "Cr": 1.12, "Fe": 1.52}, "chief_couplings": [{"pair": "V–Cr", "distance_Å": 2.62, "neighbours": 4, "spins": "opposed", "J_meV": -111.0}, {"pair": "V–Fe", "distance_Å": 2.62, "neighbours": 4, "spins": "opposed", "J_meV": -36.5}, {"pair": "V–Fe", "distance_Å": 5.02, "neighbours": 12, "spins": "opposed", "J_meV": -7.9}, {"pair": "Cr–Fe", "distance_Å": 3.03, "neighbours": 6, "spins": "parallel", "J_meV": 5.6}, {"pair": "Cr–Fe", "distance_Å": 5.25, "neighbours": 4, "spins": "parallel", "J_meV": -12.8}, {"pair": "Cr–Fe", "distance_Å": 5.25, "neighbours": 4, "spins": "parallel", "J_meV": 2.1}, {"pair": "Fe–Fe", "distance_Å": 4.28, "neighbours": 12, "spins": "parallel", "J_meV": -9.1}, {"pair": "Fe–Fe", "distance_Å": 6.06, "neighbours": 6, "spins": "parallel", "J_meV": 11.3}]}, "structure": {"cell": {"a": 6.056}, "sites": [["Nb", "4a", 0, 0, 0], ["V", "4b", 0.5, 0.5, 0.5], ["Cr", "4c", 0.25, 0.25, 0.25], ["Fe", "4d", 0.75, 0.75, 0.75]], "relaxed_in": "r²SCAN", "starting_structure": "a calculated one from the Alexandria database"}, "ground_state": {"method": "r²SCAN", "program": "dft", "energy_above_hull_meV_per_atom": 124, "magnetic_order": "ferrimagnetic"}, "notes_on_the_results": {"notes": ["In this calculation it is a metal. The moment on Nb (0.68 μB) counts as induced, and not as a spin. Induced moments are by Hirshfeld's partitioning.", "All of one atom's couplings add up to: V +604, Cr +468, Fe +195 meV. In such a sum each counts as positive where it favours this order. The model fades them out between 12 and 24 Å, and each sum is of the faded ones, though the chief couplings are given whole. In the model, parallel spins lie 467 meV per spin above this order, with the structure held.", "In the model this order is stable against every small turn, so no spiral, canting or other order lies lower.", "Pairs with the small moments of Cr carry 57% of the couplings. Such moments change their size as they turn, which the model leaves out, so the temperatures are rough. Couplings that oppose this order cancel 31% of those that favour it. The Monte Carlo's figure is sensitive to errors in that share. In a ferrimagnet the Curie–Weiss temperature describes only the susceptibility far above the transition, and says little about the transition itself.", "The magnons are from linear spin-wave theory without anisotropy. The higher magnons would be broadened by the electrons' spin flips.", "The response is on a k-mesh of 1,728 points, with a smearing of 0.1 eV.", "A metal's distant couplings converge slowly. In our test on 142 metals of up to 16 atoms, by the force theorem, a k-mesh 1.5 times as fine, with the couplings faded out by 36 Å, changed the mean-field temperature by a median 1%. It changed those stiffnesses and magnon speeds that we would give as values by a median 3%, and one in ten by over 14%, and it reversed the order's stability against small turns in 9 of the metals."]}, "run_times": {"this_property": ["r²SCAN single point (4 atoms, 7×7×7 k-mesh, spin-polarised, light settings): 6 s on 4 vCPUs (Intel Xeon).", "r²SCAN single point with exchange couplings (4 atoms, 12×12×12 k-mesh, spin-polarised): 5.3 min on 8 vCPUs (Intel Xeon).", "UppASD, classical Heisenberg Monte Carlo temperature scan with the model's ground state and spin waves (3 spins and 4,805 couplings per cell, supercells of some thousands of spins): 12 min on 4 vCPUs (AMD EPYC).", "Together these used 90 vCPU-minutes."]}}